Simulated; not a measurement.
{"formula": "Sc5Mg2Ni2Pd", "space_group": "P4/mbm", "property": "electric field gradients and quadrupole couplings", "method": {"name": "r²SCAN", "program": "our DFT code", "known_error": "In our tests on 74 crystals, 83 quadrupole couplings of various elements lay typically 10% from the measured ones, and within 25% four times in five, though small ones can be far off."}, "notes": ["The gradients are for atoms at rest. Vzz is the tensor's principal value of largest size. A coupling is the size of eQVzz/h, for the isotope's tabulated quadrupole moment Q (Stone, IAEA, INDC(NDS)-0833, 2021). A site's number counts its element's sites in the structure's order.", "The gradient at Ni is less sure than the known error says. In our repeats of gradients over 0.3 × 10²¹ V/m² that passed our other checks, our DFT code's and VASP's sizes differed by over a quarter at 17 of 48 sites of Ni and 12 of 44 of Ir, against 4% of all others."], "caution": "Some of these results are doubtful; see the notes after them.", "values": {"sites": {"Sc1": {"Vzz_1e21_V_per_m2": 3.78, "asymmetry": 0.65, "Vzz_axis": "at right angles to c", "isotope": "45Sc", "quadrupole_coupling_size_MHz": 20.1, "highest_NQR_line_MHz": 4.11}, "Sc2": {"Vzz_1e21_V_per_m2": 2.83, "asymmetry": 0.62, "Vzz_axis": "at right angles to c", "isotope": "45Sc", "quadrupole_coupling_size_MHz": 15.0, "highest_NQR_line_MHz": 3.1}, "Mg": {"Vzz_1e21_V_per_m2": -0.48, "asymmetry": 0.55, "isotope": "25Mg", "quadrupole_coupling_size_MHz": 2.3, "highest_NQR_line_MHz": 0.655}, "Ni": {"Vzz_1e21_V_per_m2": -5.17, "asymmetry": 0.93, "isotope": "61Ni", "quadrupole_coupling_size_MHz": 20.3, "highest_NQR_line_MHz": 11.5}, "Pd": {"Vzz_1e21_V_per_m2": null}}}, "structure": {"cell": {"a": 10.929, "c": 3.292}, "sites": [["Sc", "2c", 0, 0.5, 0.5], ["Sc", "8j", 0.0695, 0.2016, 0.5], ["Mg", "4g", 0.1747, 0.6747, 0], ["Ni", "4g", 0.3686, 0.8686, 0], ["Pd", "2a", 0, 0, 0]], "relaxed_in": "r²SCAN", "starting_structure": "a calculated one from the Alexandria database"}, "ground_state": {"method": "r²SCAN", "program": "our DFT code", "energy_above_hull_meV_per_atom": 4, "magnetic_order": "none"}, "notes_on_the_results": {"notes": ["In 10²¹ V/m², Vzz comes out as +0.2 (asymmetry 0.00) at Pd. That isn't given as a value, since it changes much with the k-points.", "At Mg and Ni, a coarser mesh of k-points may change the gradient by up to a quarter, or by 0.04 × 10²¹ V/m² where it is small.", "Where the asymmetry is near 1, Vzz's sign and axis say little."]}, "run_times": {"this_property": ["Our DFT code, r²SCAN single point with electric field gradients, 2 runs (20 atoms): 12 s (256 k-points) and 31 s (500 k-points) on 16 vCPUs."]}}